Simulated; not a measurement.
{"formula": "La3Au9Ga2", "space_group": "Immm", "property": "orbital make-up of the electronic states", "method": {"name": "r²SCAN, with Löwdin's projections of the states", "program": "our DFT code", "known_error": "In our tests on 61 crystals, our DFT code and VASP agreed within 0.05 eV on a centre and 1 point on a share nine times in ten, but another choice of orbitals often changes a share by 10 to 60% of itself, and typically moves a centre by 0.1 eV, or by 0.3 for an early metal's d and 0.7 for a metal's p."}, "notes": ["Our DFT code projects the states on free atoms' orbitals, made orthogonal by Löwdin's method, and our own script averages over energy, so counts and shares are approximate.", "A shell's centre is the mean energy of the middle 80% of its filled states, over all its element's atoms, and its marks are the means around their 10% and 90% points. Its count includes its share of the bonds, so a formally empty shell has one too.", "Energies are from the Fermi level, and states are counted down to −12 eV, or −17 for La 5d, Ga 4s and Ga 4p. A shell may have gaps between its marks, so its centre is a mean and needn't be a level. Weight in a distant band can pull a mark far out, and the centre too.", "Densities of states are of both spins, and are converged to about 5%, except beside narrow peaks and in dips. Those at the Fermi level are averaged over about 0.1 eV, so beside a steep edge they take in its tail.", "The rest of the states lies in shells that aren't named, such as most elements' outer s, or in no orbital, as between the atoms. Most metals' empty p shells aren't projected on, so their neighbours' counts and shares take in part of that weight.", "The d shell of La is wide enough to take in part of the neighbours' states, so its weight in the filled states and at the Fermi level can be too high.", "The f shell of La is empty in the free atom, so its count is mixed in from other states, and its weight in the filled states and at the Fermi level depends much on the projection.", "These states are calculated without spin–orbit coupling, which would split Au 5d."], "structure": {"cell": {"a": 4.55, "b": 10.205, "c": 13.01}, "sites": [["La", "2a", 0, 0, 0], ["La", "4i", 0, 0, 0.305], ["Au", "2d", 0.5, 0, 0.5], ["Au", "8l", 0, 0.2833, 0.1269], ["Au", "8l", 0, 0.3665, 0.3394], ["Ga", "4h", 0, 0.2079, 0.5]], "relaxed_in": "r²SCAN", "starting_structure": "a calculated one from the Alexandria database"}, "values": {"filled_shells": {"La 5d": {"electrons_per_atom": 2.1, "centre_eV": -2.9, "lower_mark_eV": -6.4, "upper_mark_eV": -0.3}, "La 4f": {"electrons_per_atom": 0.2, "centre_eV": -2.3, "lower_mark_eV": -5.6, "upper_mark_eV": -0.2}, "Au 5d": {"electrons_per_atom": 9.6, "centre_eV": -4.71, "lower_mark_eV": -6.1, "upper_mark_eV": -3.0}, "Ga 4s": {"electrons_per_atom": 1.4, "centre_eV": -6.35, "lower_mark_eV": -8.9, "upper_mark_eV": -1.3}, "Ga 4p": {"electrons_per_atom": 2.4, "centre_eV": -3.45, "lower_mark_eV": -6.8, "upper_mark_eV": -0.4}}, "states_at_the_fermi_level_per_eV_per_atom": 0.53, "mean_states_per_eV_per_atom_in_ranges_from_the_fermi_level": {"−1.5 to 0 eV": 0.4, "−0.3 to 0 eV": 0.48, "0 to 0.3 eV": 0.48, "0 to 1.5 eV": 0.59}, "shares_at_the_fermi_level_percent": {"La 5d": 38, "Ga 4p": 18, "Au 5d": 9, "La 4f": 5, "Ga 4s": 1, "the rest": 28}, "states_at_the_fermi_level_per_eV_per_atom_of_its_element": {"La 5d": 0.94, "La 4f": 0.12, "Au 5d": 0.076, "Ga 4s": 0.051, "Ga 4p": 0.68}}, "ground_state": {"method": "r²SCAN", "program": "our DFT code", "energy_above_hull_meV_per_atom": 74, "magnetic_order": "none"}, "notes_on_the_results": {"notes": ["Within 1.5 eV of the Fermi level the density of states, per eV and atom and averaged over about 0.1 eV, is highest (1.07) at the upper end of that range. Within 1.5 eV of the Fermi level it is lowest (0.29) at −1.15 eV."]}, "run_times": {"this_property": ["Our DFT code, r²SCAN single point with density of states (14 atoms, 9×9×9 k-mesh, 16×16×16 k-mesh for the density of states): 4.5 min on 16 vCPUs (Intel Xeon)."]}}